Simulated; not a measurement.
{"conductor": "NbAs (TaAs type)", "space_group": "I4_1md (109)", "shape": "a free-standing (112) film whose faces are the two unlike sides of one cut, with the upper ending in Nb", "atoms_in_the_bare_cut's_repeat": "Nb16As16", "nominal_thickness_nm_at_r²SCAN's_lattice": 1.81, "series": ["The (112) films of NbAs (TaAs type) whose faces are the two unlike sides of one cut, with the upper ending in Nb", "Conductors' bare films of about 1.8 nm in thickness"], "about": "The ballistic conductance counts the channels that are open along the current, with the atoms at rest. It's the most that this perfect periodic structure could pass, with ideal contacts, and isn't a resistivity: a real line conducts far less once it's longer than a mean free path, and roughness can scatter its surface's states most.", "method": "Plane-wave PAW DFT in VASP, in r²SCAN, PBEsol and RPBE, at 450 eV, with the datasets As and Nb_pv, about 15 Å of vacuum and no dipole correction. The structure is r²SCAN's, and in PBEsol and RPBE it's scaled evenly to that method's own bulk volume, without being relaxed again. The self-consistent run, which gives the work function, has a Gaussian smearing of 0.06 eV, and k-points that span 60 Å or more. In its fixed potential we took the bands and their slopes at 108 k-points in r²SCAN. Our own script then continued each level linearly across its cell of that mesh, found the chemical potential at 300 K, and averaged the number of open channels over the electrons' energies. The bulk's values are calculated likewise, along the same direction, with our tests' finer mesh and shorter step, which may still leave them a few per cent too high. The nominal thickness is that of a layer that holds the conductor's atoms at the bulk's mean volume for an atom. The excess energy is at 0 K, over as much of the bulk crystal as its atoms make. 1 fΩ m² is 10⁻¹⁵ Ω m², and one quantum is 77.5 µS.", "structure_found_by": "It's a flat cut through the crystal. It keeps r²SCAN's bulk lattice along its plane, in the shortest repeat. PBEsol relaxed all its atoms, both as cut and from a shaken start with no symmetry. The shaken one ended no lower, to within 9 meV, so r²SCAN then relaxed the other. Longer repeats and other packings weren't searched, so it needn't be the lowest form, and a real film might reconstruct or break up. r²SCAN's relaxation has 0.1 eV of smearing, and k-points that span 40 Å or more. With those it also tried a start with parallel moments and one with mixed signs. The cell is 0.152 eV lower with moments, so it was relaxed again with them. r²SCAN's final run at that structure had a largest moment of 0.92 μB and a conductance along [1-10] of 0.104 per fΩ m². It started from the relaxation's moments on the atoms, which needn't restart the relaxation's state. Another start ended 24 meV lower, with a largest moment of 0.91 μB and a conductance along [1-10] of 0.0481 per fΩ m². We then relaxed it once more, from that other start, with the final run's settings, and with each stage taking the last one's density. It then lay 43 meV below the first of those two states. The results are all at this last structure, where the other methods start from its moments, and take a start from larger ones only if it ends over 3 meV lower. Another magnetic order may be lower still.", "tests": "Our sums gave free electrons' exact conductance within 1% in one, two and three dimensions, but they can miscount at a node or a small gap, usually upwards, unless the mesh there is very fine. Several metals' bulk conductances are within about 1% of those that a second code, our DFT code, gave by another method, and CoSi's and CuAl2's within 3%. A finer mesh moved most tested bulks' by at most about 1%. In seven films, of Cu, Ru, Mo, NiAl, MoP, CoSi and NbAs, a cutoff of 600 eV, 5 Å more vacuum, denser k-points or a finer mesh for the bands moved r²SCAN's conductance by at most 1.1%, its excess energy by 0.4% and its work function by 0.03 eV (0.7%). ", "lab_check": "The conductance hasn't been checked against measurements. The work functions missed our check, on 24 clean faces of ten elements, in films of 1.5 nm or more, against Derry, Kern and Worth's recommended values (as arXiv:1902.07811 quotes them). On average r²SCAN's were 0.28 eV (5.9%) off, PBEsol's 0.20 eV (4.2%) and RPBE's 0.41 eV (8.7%), mostly too low, where our mark was 5%. Their changes between faces were 38 to 43% off, against a mark of 35%, though about 89% had the right sign.", "doubts": ["Some of these results are doubtful; see the notes after them."], "results": {"r²SCAN": {"ballistic_conductance_along": {"[1-10]": {"in_quanta_of_2e2_over_h_per_nm_of_width": 0.932, "per_area_of_the_cross_section_per_fOhm_m2": 0.0399, "the_bulk's_per_fOhm_m2": 0.0521, "over_the_bulk's": 0.765, "quanta_with_the_chemical_potential_shifted_by_eV": {"-0.2": 3.03, "-0.1": 2.03, "+0.1": 2.13, "+0.2": 3.34}, "percent_in_the_up_spin": 86, "conductivity_over_the_bulk's_if_all_states_had_one_lifetime": 0.185}, "[11-1]": {"in_quanta_of_2e2_over_h_per_nm_of_width": 1.19, "per_area_of_the_cross_section_per_fOhm_m2": 0.0509, "the_bulk's_per_fOhm_m2": 0.0291, "over_the_bulk's": 1.75, "quanta_with_the_chemical_potential_shifted_by_eV": {"-0.2": 2.85, "-0.1": 1.81, "+0.1": 2.35, "+0.2": 3.13}, "percent_in_the_up_spin": 90, "conductivity_over_the_bulk's_if_all_states_had_one_lifetime": 0.84}}, "density_of_states_at_the_chemical_potential_per_eV_and_atom_of_the_conductor": 0.172, "the_bulk's_density_of_states": 0.0445, "mean_of_the_two_faces'_work_functions_eV": 4.17, "excess_energy_eV_per_atom": 0.224, "excess_energy_per_nominal_surface_J_m2": 1.83, "moments_in_the_atoms'_spheres_muB": {"least": -0.03, "most": 0.9, "sum": 3.16}}, "PBEsol": {"lengths_scaled_by": 0.9915, "ballistic_conductance_along": {"[1-10]": {"in_quanta_of_2e2_over_h_per_nm_of_width": 3.42, "per_area_of_the_cross_section_per_fOhm_m2": 0.148, "the_bulk's_per_fOhm_m2": 0.0565, "over_the_bulk's": 2.61, "quanta_with_the_chemical_potential_shifted_by_eV": {"-0.2": 3.06, "-0.1": 3.94, "+0.1": 3.2, "+0.2": 3.65}, "percent_in_the_up_spin": 43, "conductivity_over_the_bulk's_if_all_states_had_one_lifetime": 0.973}, "[11-1]": {"in_quanta_of_2e2_over_h_per_nm_of_width": 3.11, "per_area_of_the_cross_section_per_fOhm_m2": 0.134, "the_bulk's_per_fOhm_m2": 0.0316, "over_the_bulk's": 4.24, "quanta_with_the_chemical_potential_shifted_by_eV": {"-0.2": 2.59, "-0.1": 3.82, "+0.1": 3.83, "+0.2": 4.62}, "percent_in_the_up_spin": 47, "conductivity_over_the_bulk's_if_all_states_had_one_lifetime": 2.17}}, "density_of_states_at_the_chemical_potential_per_eV_and_atom_of_the_conductor": 0.433, "the_bulk's_density_of_states": 0.0483, "mean_of_the_two_faces'_work_functions_eV": 4.17, "excess_energy_eV_per_atom": 0.247, "excess_energy_per_nominal_surface_J_m2": 2.06, "moments_in_the_atoms'_spheres_muB": {"least": -0.01, "most": 0.12, "sum": 0.22}}, "RPBE": {"lengths_scaled_by": 1.0074, "ballistic_conductance_along": {"[1-10]": {"in_quanta_of_2e2_over_h_per_nm_of_width": 2.45, "per_area_of_the_cross_section_per_fOhm_m2": 0.104, "the_bulk's_per_fOhm_m2": 0.0556, "over_the_bulk's": 1.87, "quanta_with_the_chemical_potential_shifted_by_eV": {"-0.2": 1.8, "-0.1": 1.89, "+0.1": 2.86, "+0.2": 3.57}, "percent_in_the_up_spin": 53, "conductivity_over_the_bulk's_if_all_states_had_one_lifetime": 0.466}, "[11-1]": {"in_quanta_of_2e2_over_h_per_nm_of_width": 3.77, "per_area_of_the_cross_section_per_fOhm_m2": 0.16, "the_bulk's_per_fOhm_m2": 0.0312, "over_the_bulk's": 5.13, "quanta_with_the_chemical_potential_shifted_by_eV": {"-0.2": 2.46, "-0.1": 2.66, "+0.1": 3.28, "+0.2": 3.77}, "percent_in_the_up_spin": 53, "conductivity_over_the_bulk's_if_all_states_had_one_lifetime": 2.56}}, "density_of_states_at_the_chemical_potential_per_eV_and_atom_of_the_conductor": 0.558, "the_bulk's_density_of_states": 0.0529, "mean_of_the_two_faces'_work_functions_eV": 3.97, "excess_energy_eV_per_atom": 0.195, "excess_energy_per_nominal_surface_J_m2": 1.58, "moments_in_the_atoms'_spheres_muB": {"least": -0.02, "most": 0.71, "sum": 1.44}}, "PBEsol+SOC": {"no_result": "It's magnetic in PBEsol, and we added spin–orbit coupling only where there are no moments."}}, "agreement_on_the_conductance_per_area": {"[1-10]": {"range_across_methods_as_percent_of_their_mean": 111, "it_is": "above the bulk's in some methods, and below it in others"}, "[11-1]": {"range_across_methods_as_percent_of_their_mean": 95, "it_is": "above the bulk's in every method"}}, "inside_the_film": {"about": "In r²SCAN. The shares of the conductance along [1-10] weigh each state by its projections on the atoms' spheres, which favour d orbitals.", "layers": 16, "spacings_of_the_top_layers_in_the_bulk_and_here_A": [[0.372, -0.079], [1.893, 2.055], [0.372, 0.508]], "percent_of_the_conductance_by_layer_from_the_top": [["Nb2", 36.5], ["As2", 2.2], ["Nb2", 13.9], ["As2", 1.4], ["Nb2", 7.6], ["As2", 0.8], ["Nb2", 5.4], ["As2", 0.6], ["Nb2", 5.2], ["As2", 0.5], ["Nb2", 4.7], ["As2", 0.6], ["Nb2", 6.8], ["As2", 0.7], ["Nb2", 11.9], ["As2", 1.2]]}, "structure_in_r²SCAN": {"repeat_A": [[4.9062, 0.0, 0.0], [0.0, 6.3826, 0.0]], "currents'_directions": {"[1-10]": [1.0, 0.0, 0.0], "[11-1]": [0.0, -1.0, 0.0]}, "atoms_A": [["As", 1.338, 3.868, 7.364], ["As", -0.111, 0.677, 7.364], ["Nb", 3.758, 2.988, 7.971], ["Nb", 2.375, 6.179, 7.971], ["As", 3.665, 4.854, 9.778], ["As", 2.467, 1.663, 9.778], ["Nb", 1.218, 3.944, 10.073], ["Nb", 0.009, 0.753, 10.073], ["As", 1.224, 5.776, 12.009], ["As", 0.002, 2.585, 12.009], ["Nb", 3.675, 4.871, 12.396], ["Nb", 2.458, 1.68, 12.396], ["As", 3.68, 0.321, 14.288], ["As", 2.453, 3.513, 14.288], ["Nb", 1.225, 5.809, 14.645], ["Nb", 0.002, 2.618, 14.645], ["As", 1.228, 1.263, 16.538], ["As", -0.002, 4.454, 16.538], ["Nb", 3.677, 0.368, 16.925], ["Nb", 2.455, 3.56, 16.925], ["As", 3.673, 2.206, 18.838], ["As", 2.46, 5.398, 18.838], ["Nb", 1.224, 1.305, 19.159], ["Nb", 0.003, 4.496, 19.159], ["As", 1.245, 3.147, 21.015], ["As", -0.018, -0.044, 21.015], ["Nb", 3.679, 2.255, 21.523], ["Nb", 2.454, 5.447, 21.523], ["As", 3.659, 4.089, 23.577], ["As", 2.474, 0.898, 23.577], ["Nb", 1.189, 3.186, 23.499], ["Nb", 0.038, -0.005, 23.499]], "their_moments_muB": [-0.03, -0.03, 0.7, 0.7, -0.02, -0.02, 0.01, 0.01, 0.0, 0.0, 0.03, 0.03, 0.0, 0.0, 0.01, 0.01, 0.0, 0.0, 0.01, 0.01, 0.0, 0.0, 0.02, 0.02, -0.01, -0.01, -0.01, -0.01, -0.03, -0.03, 0.9, 0.9]}, "notes_on_the_results": {"doubts": ["It has moments in r²SCAN, unlike the bulk in these runs. r²SCAN tends to overestimate a metal's moments, so they may be too large or spurious.", "The methods differ by over half on the largest moment, which is part of their spread.", "In r²SCAN two starts ended in different states of the spins, and this is the lowest that we found.", "In r²SCAN the conductance changes by over half within 0.1 eV of the chemical potential, so a small error in the levels would move it much."]}, "run_times": ["r²SCAN relaxation of a bulk crystal, in VASP, 2 runs (4 atoms): 49 to 277 s each on 16 vCPUs (AMD EPYC).", "r²SCAN bands of a bulk crystal, in VASP (4 atoms): 8,225 s on 32 vCPUs (AMD EPYC).", "PBEsol relaxation of a bulk crystal, in VASP, 2 runs (4 atoms): 22 to 97 s each on 16 vCPUs (AMD EPYC, Intel Xeon).", "PBEsol bands of a bulk crystal, in VASP (4 atoms): 2,937 s on 32 vCPUs (AMD EPYC).", "RPBE relaxation of a bulk crystal, in VASP, 2 runs (4 atoms): 27 to 112 s each on 16 vCPUs (AMD EPYC, Intel Xeon).", "RPBE bands of a bulk crystal, in VASP (4 atoms): 5,113 s on 32 vCPUs (AMD EPYC).", "PBEsol bands with spin–orbit coupling of a bulk crystal, in VASP (4 atoms): 16,429 s on 32 vCPUs (AMD EPYC).", "PBEsol relaxation of a film, in VASP, 2 runs (32 atoms): 2,305 to 5,479 s each on 32 vCPUs (Intel Xeon).", "r²SCAN relaxation of a film, in VASP, 2 runs (32 atoms): 3,364 to 9,326 s each on 32 vCPUs (AMD EPYC, Intel Xeon).", "r²SCAN single point of a film, in VASP, 5 runs (32 atoms): 1,530 to 26,541 s each on 32 vCPUs (AMD EPYC, Intel Xeon).", "relaxation in VASP, with no result as it passed its time limit: 43,204 s on 32 vCPUs (AMD EPYC).", "r²SCAN relaxation of a film, in VASP, which ended unfinished (32 atoms): 28,541 s on 32 vCPUs (Intel Xeon).", "r²SCAN bands of a film, in VASP, 2 runs (32 atoms): 14,388 to 17,922 s each on 32 vCPUs (AMD EPYC).", "r²SCAN single point of a bulk crystal, in VASP (4 atoms): 578 s on 16 vCPUs (AMD EPYC).", "PBEsol bands of a film, in VASP, 2 runs (32 atoms): 6,244 to 12,151 s each on 32 vCPUs (Intel Xeon).", "PBEsol single point of a film, in VASP, 2 runs (32 atoms): 1,738 to 2,374 s each on 32 vCPUs (Intel Xeon).", "PBEsol single point of a bulk crystal, in VASP (4 atoms): 184 s on 16 vCPUs (AMD EPYC).", "RPBE bands of a film, in VASP, 2 runs (32 atoms): 5,741 to 5,966 s each on 32 vCPUs (AMD EPYC, Intel Xeon).", "RPBE single point of a film, in VASP, 2 runs (32 atoms): 1,672 to 3,278 s each on 32 vCPUs (Intel Xeon).", "RPBE single point of a bulk crystal, in VASP (4 atoms): 265 s on 16 vCPUs (AMD EPYC).", "r²SCAN relaxation and then bands of a film, in VASP (32 atoms): 35,082 s on 32 vCPUs (Intel Xeon)."]}